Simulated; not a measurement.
{"formula": "CsPbCl3", "space_group": "Pm-3m", "property": "the elastic constants, and the bulk, shear and Young's moduli", "method": {"name": "small strains, starting from the crystal as relaxed in r²SCAN+D3", "program": "our DFT code", "run_in": "r²SCAN+D3", "as_run": ["Our DFT code strained the relaxed crystal, in r²SCAN+D3."], "in_general": "The cell is strained slightly along each independent direction, its atoms are relaxed, and the elastic constants are read from the stresses, in the ground state's own method and magnetic order. The moduli are Hill's means for a dense polycrystal at 0 K. They say how a perfect crystal gives at first, and nothing of when it yields or breaks. Our DFT code, VASP or ABINIT gives the forces and stresses, and our own scripts fit the constants to them. Outside our DFT code they also relax the atoms, and they correct VASP's stress for its cutoff."}, "notes": ["Our DFT code strained the relaxed crystal, in r²SCAN+D3."], "caution": "Some of these results are doubtful; see the notes after them.", "structure": {"cell": {"a": 5.643}, "sites": [["Cs", "1a", 0, 0, 0], ["Pb", "1b", 0.5, 0.5, 0.5], ["Cl", "3c", 0, 0.5, 0.5]], "relaxed_in": "r²SCAN+D3", "starting_structure": "a calculated one from the Materials Project"}, "values": {"bulk_modulus_in_GPa": 26, "shear_modulus_in_GPa": 11, "Young's_modulus_in_GPa": 28}, "notes_on_the_results": {"notes": ["Elastic constants in GPa (atoms relaxed under strains of about 1%): C₁₁ = 60.7, C₁₂ = 8.3, C₄₄ = 5.4.", "A polycrystal, by Hill's mean: bulk modulus 25.7 GPa, shear modulus 10.8 GPa, Young's modulus 28.5 GPa, Poisson's ratio 0.32. The crystal is so anisotropic that the mean is only a rough guide, since Reuss's and Voigt's bounds put the shear modulus between 7.9 and 13.7 GPa."]}, "run_times": {"this_calculation": ["Our DFT code, r²SCAN+D3 relaxation in a fixed cell for the elastic constants, 2 runs (5 atoms, 5×5×5 k-mesh, 1 step): 7 to 9 s each on 4 vCPUs."]}}